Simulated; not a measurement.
{"formula": "KBaUCl6", "space_group": "P-31c", "property": "band gap", "method": {"name": "HSE06, without phonons or spin–orbit coupling", "program": "dft", "known_error": "We have no test on such magnets, and in our tests on four magnetic dioxides of actinides HSE06 missed the measured gap by 0.3 eV on average."}, "notes": ["Spin–orbit coupling, which is left out, splits a partly filled f shell, and may change this gap markedly.", "Coordinates of k are in the reciprocal axes of the conventional cell.", "The remaining notes are on the crystal's structure and ground state.", "The ground state's moments on uranium are the spins alone, without the orbital moments that spin–orbit coupling brings. The real moments on uranium, and their order, may be quite different, or they may vanish.", "r²SCAN+U can choose the wrong magnetic order, or give one to a crystal that really has none."], "caution": "The crystal's structure or ground state is in some doubt; see the notes after the results.", "structure": {"cell": {"a": 7.757, "c": 12.423}, "sites": [["K", "2b", 0, 0, 0], ["Ba", "2c", "1/3", "2/3", 0.25], ["U", "2d", "2/3", "1/3", 0.25], ["Cl", "12i", 0.0294, 0.3699, 0.6283]], "relaxed_in": "r²SCAN+U (U = 1 eV on uranium)", "starting_structure": "a calculated one from the Alexandria database"}, "values": {"band_gap_eV": 3.22, "gap_type": "direct", "valence_top_at": "M", "conduction_bottom_at": "M", "least_direct_gap_eV": 3.22, "band_gap_with_spin_orbit_eV": null, "sizes_of_the_largest_moments_within_atomic_spheres_μB": {"U": 2.72}}, "ground_state": {"method": "r²SCAN+U", "program": "dft", "energy_above_hull_meV_per_atom": 79, "band_gap_eV": 2.52, "band_gap_with_spin_orbit_eV": 2.28, "magnetic_order": "ferromagnetic", "kind_of_order_is_decided_in_this_method": false}, "notes_on_the_results": {"notes": ["Both edges belong to the majority spin.", "The valence bands are as high at a point near k = (0.67, −0.33, 0.24), to within 0.01 eV.", "The conduction bands are as low at Γ, to within 0.01 eV.", "HSE06 with spin–orbit coupling isn't set up here for magnets. The change that the coupling makes in r²SCAN+U would leave a gap of 2.98 eV, but what it does to this partly filled shell there needn't hold in HSE06.", "The remaining notes are on the crystal's structure and ground state.", "The magnetic order is undecided, since the lowest states are too close to rank with confidence. The spins lie 7.7 Å or more apart and hardly couple, so they would be paramagnetic at all but the lowest temperatures.", "The gap depends on the order: in r²SCAN+U and on the same k-points, another state, with opposed spins and no net moment, has a gap that is 0.05 eV wider."]}, "run_times": {"this_property": ["HSE06 single point with band energies, 2 runs (18 atoms, 18 k-points, bands at 3 k-points, spin-polarised): 3.8 to 4.3 min each on 32 vCPUs (Intel Xeon).", "PBEsol+U single point, 7 runs (18 atoms, 2×2×2 k-mesh, spin-polarised): 21 s to 7.2 min each on 4 vCPUs (Intel Xeon), summing to 25 min.", "PBEsol+U search for the lowest filling of the orbitals (18 atoms, 2×2×2 k-mesh, spin-polarised, light settings): 12 min on 4 vCPUs (Intel Xeon).", "Together these used 6.8 vCPU-hours."]}}